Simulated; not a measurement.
{"formula": "Ga5P3Se2S", "space_group": "Pmm2", "property": "electronic permittivity and Born charges", "method": {"name": "HSE06 perturbation theory, with the ions held, on the structure from r²SCAN", "program": "dft", "known_error": "In our tests of HSE06 on 19 crystals without moments, the electronic permittivity was typically 2% from the measured one, and at worst 35% too low."}, "notes": ["The indices and the reflectance, at normal incidence, hold well below the gap and above the vibrations, and the polarisability is by Clausius and Mossotti's relation. A single permittivity is a mean over directions, and the single index and the reflectance follow from the mean electronic permittivity. The principal indices are listed lowest first, and the birefringence is their spread.", "Tensors have x along a and y in the plane of a and b, and a Born tensor is that of the atom at its site's listed position, with a row for each direction of the field. An element's sites are numbered in the structure's order.", "The structure's stability wasn't tested in HSE06.", "The remaining notes are on the crystal's structure and ground state.", "The gap in r²SCAN is typically 20 to 30% too narrow, by our tests."], "caution": "Some of these results are doubtful; see the notes after them.", "values": {"electronic_permittivity": 7.46, "refractive_index": 2.73, "principal_refractive_indices": [2.715, 2.723, 2.756], "birefringence": 0.041, "reflectance_below_the_gap": 0.215, "electronic_polarisability_Å3_per_formula_unit": 39.4, "electronic_permittivity_tensor": [[7.6, 0, 0], [0, 7.37, 0], [0, 0, 7.42]], "born_charges_e": [{"site": "Ga1", "mean": 2.06, "tensor": [[2.19, 0, 0], [0, 1.86, 0], [0, 0, 2.15]]}, {"site": "Ga2", "mean": 2.7, "tensor": [[2.83, 0, 0], [0, 3.03, 0.65], [0, -0.7, 2.24]]}, {"site": "Ga3", "mean": 2.23, "tensor": [[2.25, 0, 0], [0, 2.01, -0.04], [0, 0.05, 2.43]]}, {"site": "P1", "mean": -2.06, "tensor": [[-2.18, 0, 0], [0, -1.76, 0], [0, 0, -2.23]]}, {"site": "P2", "mean": -2.04, "tensor": [[-2.11, 0, 0], [0, -1.95, -0.01], [0, 0.16, -2.04]]}, {"site": "Se", "mean": -1.87, "tensor": [[-2.43, 0, 0], [0, -1.37, -0.82], [0, -0.41, -1.8]]}, {"site": "S", "mean": -2.07, "tensor": [[-1.09, 0, 0], [0, -3.54, 0], [0, 0, -1.59]]}]}, "structure": {"cell": {"a": 3.85, "b": 11.437, "c": 5.493}, "sites": [["Ga", "1a", 0, 0, 0], ["Ga", "2g", 0, 0.3416, 0.0083], ["Ga", "2h", 0.5, 0.1653, 0.4971], ["P", "1c", 0.5, 0, 0.7511], ["P", "2g", 0, 0.1693, 0.2487], ["Se", "2h", 0.5, 0.3456, 0.7293], ["S", "1b", 0, 0.5, 0.2422]], "relaxed_in": "r²SCAN", "starting_structure": "a calculated one, made by putting other elements into a structure from the Materials Project or the Crystallography Open Database and relaxing it with the learned potential PET-OMat"}, "ground_state": {"method": "r²SCAN", "program": "dft", "energy_above_hull_meV_per_atom": 5, "magnetic_order": "none"}, "notes_on_the_results": {"notes": ["Those differ slightly, which adds to the error of any difference between the runs, and can by itself fail a check.", "The field's first k-mesh was too coarse, so HSE06's response is from a finer one."]}, "run_times": {"this_property": ["HSE06 single point (11 atoms, 24 k-points): 14 s on 16 vCPUs (AMD EPYC).", "HSE06 DFPT permittivity and Born charges with their ground state (11 atoms, 24 k-points): 14 min on 16 vCPUs (AMD EPYC).", "r²SCAN DFPT permittivity and Born charges with their ground state (11 atoms, 24 k-points): 2.9 min on 4 vCPUs (AMD EPYC).", "r²SCAN DFPT permittivity and Born charges with their ground state (11 atoms, 64 k-points, 216-point k-mesh for the density and further k-points of its own for the field's response): 68 s on 16 vCPUs (AMD EPYC).", "HSE06 DFPT permittivity and Born charges with their ground state (11 atoms, 72 k-points, further k-points of its own for the field's response): 2.1 min on 32 vCPUs (AMD EPYC).", "Together these used 5.4 vCPU-hours."]}}